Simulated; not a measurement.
{"formula": "Ca5Po4Se", "space_group": "Immm", "property": "electric field gradients and quadrupole couplings", "method": {"name": "r²SCAN+rVV10", "program": "dft", "known_error": "In our tests on 74 crystals, 83 quadrupole couplings of various elements lay typically 10% from the measured ones, and within 25% four times in five, though small ones can be far off."}, "notes": ["The gradients are for atoms at rest. Vzz is the tensor's principal value of largest size. A coupling is the size of eQVzz/h, for the isotope's tabulated quadrupole moment Q (Stone, IAEA, INDC(NDS)-0833, 2021). A site's number counts its element's sites in the structure's order.", "Spin–orbit coupling is left out, which can move the gradients at and beside Po. In our tests it moved some heavy elements' by next to nothing, and Bi's in Bi₂Se₃ by over half.", "We haven't compared a gradient at Po1 and Po2 with measurement, so the known error doesn't cover it.", "The remaining notes are on the crystal's structure and ground state.", "Nearly all the compounds of Po from which the hull is built are copies of like elements' compounds, so a missing competing phase is likelier than usual.", "Without spin–orbit coupling, the gap in r²SCAN+rVV10 of a compound of Pb, Bi or Po can be far wider than the real one, as it is in PbTe and Bi₂Te₃.", "With spin–orbit coupling a gap in r²SCAN+rVV10 is usually too narrow, so it needn't be nearer the real one than the gap without."], "values": {"sites": {"Ca1": {"Vzz_1e21_V_per_m2": 1.41, "asymmetry": 0.06, "Vzz_axis": "along b (towards a neighbouring Se)", "isotope": "43Ca", "quadrupole_coupling_size_MHz": 1.39, "highest_NQR_line_MHz": 0.299}, "Ca2": {"Vzz_1e21_V_per_m2": -0.3, "asymmetry": 0.73, "Vzz_axis": "along b (towards a neighbouring Po)", "isotope": "43Ca", "quadrupole_coupling_size_MHz": 0.298, "highest_NQR_line_MHz": 0.06}, "Ca3": {"Vzz_1e21_V_per_m2": 0.25, "asymmetry": 0.39, "Vzz_axis": "along c", "isotope": "43Ca", "quadrupole_coupling_size_MHz": 0.242, "highest_NQR_line_MHz": 0.051}, "Po1": {"Vzz_1e21_V_per_m2": -2.94, "asymmetry": 0.68}, "Po2": {"Vzz_1e21_V_per_m2": 4.26, "asymmetry": 0.2}, "Se": {"Vzz_1e21_V_per_m2": -3.51, "asymmetry": 0.03}}}, "structure": {"cell": {"a": 4.496, "b": 6.406, "c": 22.634}, "sites": [["Ca", "2a", 0, 0, 0], ["Ca", "4i", 0, 0, 0.2027], ["Ca", "4i", 0, 0, 0.4105], ["Po", "4j", 0.5, 0, 0.0997], ["Po", "4j", 0.5, 0, 0.3049], ["Se", "2d", 0.5, 0, 0.5]], "relaxed_in": "r²SCAN+rVV10", "starting_structure": "a guess, made by putting other elements into another crystal's structure, with its cell estimated from like compounds, by learned potentials and a fit to DFT's volumes"}, "ground_state": {"method": "r²SCAN+rVV10", "program": "dft", "energy_above_hull_meV_per_atom": 28, "magnetic_order": "none"}, "run_times": {"this_property": ["r²SCAN+rVV10 single point with electric field gradients (10 atoms, 120 k-points): 38 s on 4 vCPUs (Intel Xeon)."]}}